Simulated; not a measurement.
{"formula": "PuCoBC", "space_group": "P4/nmm", "property": "relaxed structure and formation energy", "method": {"name": "r²SCAN", "program": "dft", "known_error": "On compounds of Pa to Cm in our tests, with or without rVV10, it missed over 50 measured formation enthalpies by 0.07 to 0.08 eV per atom and 147 volumes by 2.2% on average."}, "notes": ["A learned potential took the relaxation's first steps, and DFT finished it. No distortion of lower symmetry was looked for, except any that an order of spins or orbitals brings, so the crystal may be unstable against one.", "The values with spin–orbit coupling rest on a further run, with no atom moved and the spins started along c. All the others leave it out. With Pa to Cm we haven't tested the coupling's effect on the formation energy against measurement, and it can differ much between functionals and between programs.", "The hull is built from a list of measured and predicted phases of these elements, in the same method. Most of those were relaxed by a learned potential and then loosely by DFT, which in a few left the potential's cell as it was.", "In our tests the cohesive energies of 22 transition metals missed by 0.4 eV per atom on average, and a compound carries its elements' errors in proportion.", "In our tests the cohesive energies of Th to Cm missed by up to 1 eV per atom.", "The density takes Pu's mass number as 244.", "The states at the Fermi level are averaged over about 0.1 eV.", "Our list of phases has no other structure of this formula, so none was compared.", "r²SCAN puts the magnetic metals Cr, Fe and Co too low in energy beside many of their compounds, so one that has been made can seem unstable, most of all where that element is among its competing phases. In our tests, the formation energies of CoSb, Co₂P, Zr₂Co, HfCo₂, FeGe, FeSi and Cr₃Si lay about 0.1 to 0.2 eV per atom above measured ones, but those of Pt's alloys with Cr or Fe (CrPt₃, FePt, FePt₃ and Fe₃Pt) lay about as far below.", "A partly filled 5f shell has several states in r²SCAN, and a calculation can end in one that is up to 0.1 eV per atom above the lowest, with another gap and another ranking of the magnetic orders. In our tests, r²SCAN's volumes for metals with moments on plutonium ran from 6% too small to 10% too large.", "The moments on plutonium are the spins alone, without the orbital moment, which opposes the spin and is usually as large or larger. The real moments on plutonium, and their order, may be quite different, and in many such metals they vanish.", "Plutonium has no stable isotope, so this crystal is radioactive.", "DFT can miss strong correlation in the 5f bands of plutonium, so the real states at the Fermi level may be quite different.", "r²SCAN can give a metal moments that are too large, or that the real one lacks, and can choose the wrong order."], "structure": {"origin_choice": 2, "cell": {"a": 3.58, "c": 7.393}, "sites": [["Pu", "2c", 0.25, 0.25, 0.3262], ["Co", "2a", 0.75, 0.25, 0], ["B", "2c", 0.25, 0.25, 0.8615], ["C", "2c", 0.25, 0.25, 0.648]], "relaxed_in": "r²SCAN", "before_relaxation": {"source": "a calculated one from the Alexandria database", "space_group": "P4/nmm", "origin_choice": 2, "cell": {"a": 3.553, "c": 7.4}, "sites": [["Pu", "2c", 0.25, 0.25, 0.3253], ["Co", "2a", 0.75, 0.25, 0], ["B", "2c", 0.25, 0.25, 0.8525], ["C", "2c", 0.25, 0.25, 0.6408]]}}, "values": {"formation_energy_eV_per_atom": -0.342, "energy_above_hull_meV_per_atom": 16, "cohesive_energy_eV_per_atom": 5.79, "band_gap_eV": 0.0, "states_at_fermi_level_per_eV_per_atom": 0.7, "unenhanced_sommerfeld_coefficient_mJ_per_K2_per_mol_of_atoms": 1.64, "density_g_per_cm3": 11.42, "volume_Å3_per_atom": 11.84, "magnetic_order": "ferrimagnetic", "kind_of_order_is_decided_in_this_method": true, "net_moment_μB_per_formula_unit": 4.12, "formation_energy_with_spin_orbit_eV_per_atom": -0.385, "band_gap_with_spin_orbit_eV": 0.0, "states_at_fermi_level_with_spin_orbit_per_eV_per_atom": 0.62, "dimensions_of_bonding": 3, "is_polar": false, "nearest_neighbours_Å": {"B–C": 1.58, "Co–B": 2.06, "Pu–C": 2.38}, "neighbours": {"Pu": "5 C (1 at 2.38 and 4 at 2.54 Å), 5 B (4 at 2.89 and 1 at 3.44 Å), 4 Co at 3.00 Å and 8 Pu (4 at 3.58 and 4 at 3.61 Å) [1 more B at 3.96 Å]", "Co": "4 B at 2.06 Å, 4 Co at 2.53 Å and 4 Pu at 3.00 Å [CoB₄ tetrahedron, angles 104 to 120°]", "B": "1 C at 1.58 Å and 4 Co at 2.06 Å", "C": "1 B at 1.58 Å and 5 Pu (1 at 2.38 and 4 at 2.54 Å)"}, "lowest_mixture_of_other_formulas": [{"formula": "PuCo2B2", "space_group": "I4/mmm", "share_of_atoms": 0.417, "formation_energy_eV_per_atom": -0.396, "structure_is_from": "OQMD"}, {"formula": "PuCoC2", "space_group": "Cc", "share_of_atoms": 0.333, "formation_energy_eV_per_atom": -0.23, "structure_is_by_analogy": true}, {"formula": "Pu2BC2", "space_group": "I4/mmm", "share_of_atoms": 0.139, "formation_energy_eV_per_atom": -0.431, "structure_is_from": "OQMD"}, {"formula": "PuB2C", "space_group": "R-3m", "share_of_atoms": 0.111, "formation_energy_eV_per_atom": -0.516, "structure_is_from": "the Materials Project"}], "energy_above_that_mixture_meV_per_atom": 16}, "notes_on_the_results": {"notes": ["Through its 5 C, Pu shares edges with 8 Pu, and corners with 4 Pu (Pu–C–Pu 171°). That count leaves out Co and B.", "The formation energy is relative to distorted δ-Pu (not its usual form, antiferromagnetic in r²SCAN, unlike the real metal), ferromagnetic fcc Co (lower in r²SCAN than its usual form), α-rhombohedral B and graphite.", "The relaxed crystal is itself among the listed phases, one from Alexandria."]}, "run_times": {"relaxation_and_ground_state": ["The learned potential PET-OMat, first guess at the structure, which DFT may not use (8 atoms): 13 s on 4 vCPUs (AMD EPYC).", "r²SCAN single point, 13 runs (spin-polarised): from 10 s (8 atoms, 100 k-points) to 97 s (8 atoms, 1,024 k-points) on 4 vCPUs (AMD EPYC), summing to 7.5 min.", "r²SCAN single point, 9 runs (16 atoms, spin-polarised): from 14 s (200 k-points, light settings) to 3.0 min (512 k-points) on 16 vCPUs, summing to 8.6 min.", "r²SCAN relaxation, 7 runs (spin-polarised): from 75 s (8 atoms, 432 k-points, 9 steps) to 6.1 min (16 atoms, 216 k-points, 7 steps) on 16 vCPUs (Intel Xeon), summing to 19 min.", "r²SCAN single point with band energies (8 atoms, 1,024 k-points, bands at 214 k-points, spin-polarised): 74 s on 16 vCPUs (Intel Xeon).", "r²SCAN single point with density of states (8 atoms, 216 k-points, 1,728-point k-mesh for the density of states, spin-polarised): 16 s on 16 vCPUs (AMD EPYC).", "r²SCAN+SOC single point with density of states (8 atoms, 216 k-points, 1,728-point k-mesh for the density of states): 1.9 min on 16 vCPUs (AMD EPYC).", "Together these used 8.8 vCPU-hours."]}}